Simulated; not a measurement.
{"step": "Ru(CH2CHCH2)2(cod)* + O* → Ru(CH2CHCH2)(CH2CHCH)(cod)* + OH*", "abbreviations": {"cod": "1,5-cyclooctadiene, C8H12"}, "face": "Ru(0001)", "about": "Part of a network of reactions for the thermal atomic layer deposition of Ru on itself. The slab was cut from the crystal at rev-vdW-DF2's lattice (a = 2.711, c = 4.276 Å), and is 6.4 Å thick, with its lowest 50% of atoms held. In rev-vdW-DF2's tests of this slab with Cl, CO and an adatom, a finer k-mesh than the energies' moved an energy of adsorption by up to 0.01 eV (0.5%), a wider cell (where the site was the same) by 0.01 eV (0.6%), and more held layers by 0.07 eV (3.3%), where the percentages are of those energies' mean size.", "method": "Plane-wave PAW DFT in our DFT code. rev-vdW-DF2 made the structures and vibrations, from starts that learned potentials proposed, and r²SCAN+rVV10, optB88-vdW and RPBE are single points on those structures. optB88-vdW is close kin to rev-vdW-DF2, so their agreement shows little, and RPBE has no dispersion, so it binds large fragments too weakly. A star marks what is adsorbed. Each fragment is alone in its cell on a clean face, where a film that grows is crowded and rough. Energies are electronic, with no zero-point energy unless they say so. The slab is Ru100, with its lowest 50 atoms held, in a cell of 1.59 nm² by 27.5 Å, with a dipole correction. Its k-mesh is 2×2 shifted for structures and 3×3 shifted for energies, which are extrapolated from a Gaussian smearing of 0.2 eV. Each energy had a search for lower electronic states. rev-vdW-DF2's also tested for a magnet, and the other methods have spin only where it found one. Wavenumbers are with the slab held still, so by the reduced mass the stretch of a bond to one of its atoms is too low, by up to about half where that atom is much the lighter. Reactants and products are each at their lowest found, and apart, from runs that aren't among those timed here. For a metal complex that any cycle doses, a whole silane, H2, O2, O3 and N2O, that is only among the forms in which it lands from the gas. Atoms count as bonded within 1.22 times the sum of their covalent radii plus 0.1 Å, and hollows of different stacking aren't told apart.", "search": "The learned potential PET-MAD began 18 scans and 40 guesses with the bonds half made, and refined the lowest, which it also tried at 24 other places. Another learned potential climbed from 32 copies of the lowest tops. DFT tried 3 of the lowest paths, and a lower one may exist. Moves between sites and conformers are taken to be faster than the step. One calculator jumped between all these structures, which is the likely cause of any warning on its trajectory's energy.", "known_errors": ["Against 15 barriers of small molecules on Ru, Rh, Ir and NiAl, derived from measurements (three are those of functionals that match molecular beams, one of them RPBE), the mean absolute error was 0.41 eV (46% of the mean size) in rev-vdW-DF2, 0.50 (55%) in r²SCAN+rVV10, 0.35 (39%) in optB88-vdW and 0.16 (18%) in RPBE. On average rev-vdW-DF2 put the 7 from the gas 0.56 eV (77%) too low, the 5 splittings on the surface 0.29 eV (31%) too low and the 3 recombinations 0.28 eV (22%) too high. In rev-vdW-DF2, 29 differences between them of over 0.2 eV (0.87 on average) were 58% off, and 86% had the right sign. So rev-vdW-DF2 missed our pass mark (0.2 eV and 25%, with differences under 50% off and 85% right in sign). RPBE met it. Trends between faces are barely tested. No measured case had a halogen, a precursor or a large ligand, or was on Mo or a silicide.", "In all 26 whole reactions that were checked against tabulated enthalpies (of metal halides, carbonyls and RuO₄), all four methods put the way from the gaseous precursor to the film too far uphill, by a mean 1.6 to 1.9 eV a molecule (47% to 57% of the mean size). Their spread doesn't show this error, and how it's shared among the steps is unknown.", "A random 162 steps were searched again on PET-MAD alone, about three times as hard and from another seed. In rev-vdW-DF2 its top was over 0.1 eV lower (about 14% of a typical barrier) in 24, and that much higher in 11. Only 10 of the lower ones were converged saddles that lead to the products, and those were at most 0.5 eV lower.", "As a test of the program alone, VASP made r²SCAN+rVV10 single points on the same structures for 1099 steps of smaller fragments without spin. Its barriers differed from our DFT code's by a mean 0.004 eV (0.6% of their mean size), and by at most 0.03."], "outcome": "The top is a saddle that was converged on DFT's forces, with a negative curvature along its mode. DFT relaxations from its two sides gave the structures before and after it. Those could stop at 0.05 eV/Å, so either may be a shelf and no true minimum.", "top_above_the_reactants_eV": {"r²SCAN+rVV10": 1.33, "optB88-vdW": 1.35, "RPBE": 1.25}, "reaction_energy_eV": {"rev-vdW-DF2": -1.85, "r²SCAN+rVV10": -2.11, "optB88-vdW": -1.5, "RPBE": -0.6, "range": "1.51 eV, 100% of their mean size (0.61 eV without RPBE)", "signs": "agree"}, "rates": {"about": "By transition-state theory, at kT/h over the highest in free energy of the top and the two sides, with no tunnelling, diffusion or count of equivalent paths. Where two fragments meet, a constant is per site, and is to be multiplied by both coverages. The adsorbate's atoms vibrate harmonically on a rigid slab, with imaginary modes and those under 50 cm⁻¹ raised to that, which understates the entropy of what is loosely bound.", "°C": [200, 300, 400], "forward": {"rev-vdW-DF2_zero_point_change_to_the_top_eV": -0.17, "rev-vdW-DF2_prefactor_over_the_top_at_300_°C_per_s": "1.2e+13", "log10_rate_constant_per_s": {"rev-vdW-DF2": [1.6, 3.7, 5.1], "r²SCAN+rVV10": [0.6, 2.9, 4.5], "optB88-vdW": [0.4, 2.7, 4.3], "RPBE": [1.5, 3.6, 5.1], "range": [1.2, 1.0, 0.8], "range_without_RPBE": [1.2, 1.0, 0.8]}}, "backward": {"rev-vdW-DF2_zero_point_change_to_the_top_eV": 0.08, "rev-vdW-DF2_prefactor_over_the_top_at_300_°C_per_s": "2.3e+13", "log10_rate_constant_per_s": {"rev-vdW-DF2": [-20.4, -14.5, -10.4], "r²SCAN+rVV10": [-24.2, -17.6, -13.0], "optB88-vdW": [-17.9, -12.4, -8.6], "RPBE": [-7.2, -3.6, -1.1], "range": [17.0, 14.0, 11.9], "range_without_RPBE": [6.3, 5.2, 4.4]}}}, "in_rev-vdW-DF2": {"apart": {"Ru(CH2CHCH2)2(cod)*": "C to 2 Ru; H to 1 Ru; C to 1 Ru", "O*": "O to 3 Ru", "Ru(CH2CHCH2)(CH2CHCH)(cod)*": "Ru to 3 Ru; C to 1 Ru (×6); H to 1 Ru (×2); C to 2 Ru", "OH*": "O to 3 Ru"}, "along_the_path": {"before": {"eV_against_the_top_on_the_structures_mesh": -0.82, "parting_C10–H11_Å": 1.12, "forming_H11–O38_Å": 2.26, "bonded": "C to 3 Ru (×2); H to 1 Ru; C to 1 Ru; O to 3 Ru"}, "top": {"eV_against_the_top_on_the_structures_mesh": 0.0, "parting_C10–H11_Å": 1.48, "forming_H11–O38_Å": 1.25, "bonded": "C to 3 Ru; H to 1 Ru; C to 1 Ru; C to 2 Ru; O to 3 Ru"}, "after": {"eV_against_the_top_on_the_structures_mesh": -0.41, "parting_C10–H11_Å": 2.51, "forming_H11–O38_Å": 0.99, "bonded": "C to 3 Ru (×2); H to 1 Ru; C to 1 Ru; O to 3 Ru"}}, "at_the_top": {"bonds_to_the_slab_Å": {"C10–Ru(s)": [2.16, 2.37, 2.53], "H12–Ru(s)": [1.84], "C13–Ru(s)": [2.18], "C15–Ru(s)": [2.25, 2.47], "O38–Ru(s)": [2.06, 2.11, 2.15]}, "own_bonds_Å": {"Ru1–C2": 2.21, "Ru1–C5": 2.2, "C2–C5": 1.43, "Ru1–C7": 2.27, "C5–C7": 1.4, "Ru1–C10": 2.21, "C10–H12": 1.18, "Ru1–C13": 2.36, "C10–C13": 1.49, "C13–C15": 1.46, "Ru1–C18": 2.21, "Ru1–C20": 2.19, "C18–C20": 1.41, "C20–C22": 1.51, "C22–C25": 1.54, "Ru1–C28": 2.21, "C25–C28": 1.52, "Ru1–C30": 2.18, "C28–C30": 1.41, "C30–C32": 1.51, "C18–C35": 1.52, "C32–C35": 1.54, "H11–O38": 1.25}, "bader_charge_e": -0.96, "bader_charges_e": {"Ru1": 0.72, "C2": -0.1, "C5": -0.08, "C7": -0.13, "C10": -0.48, "C13": -0.2, "C15": -0.22, "C18": -0.13, "C20": -0.09, "C22": 0.06, "C25": 0.05, "C28": -0.1, "C30": -0.1, "C32": 0.06, "C35": 0.05, "O38": -0.97}, "work_function_eV": {"clean": 5.29, "with_it": 4.24}, "d_band_centre_of_the_bonded_atoms_when_clean_eV": -1.46, "largest_move_of_a_slab_atom_Å": 0.11, "wavenumbers_cm-1": "1396i 27 40 54 61 75 95 133 163 174 183 189 202 222 260 277 288 299 305 316 328 338 366 371 383 386 444 453 469 475 481 507 541 549 569 664 679 684 722 772 775 778 793 800 821 830 857 861 880 894 909 923 943 962 965 971 977 983 987 994 1004 1006 1059 1063 1082 1112 1143 1167 1177 1179 1197 1208 1221 1224 1235 1283 1286 1294 1316 1318 1326 1356 1357 1387 1399 1421 1428 1440 1454 1458 1460 1471 1492 2151 2673 2889 2900 2947 2952 2955 2962 2967 2981 2983 2990 2991 2997 3011 3016 3032 3034 3034 3101 3113", "structure_Å": "Ru1 0.00 0.00 3.96; C2 -1.61 -1.45 4.42; H3 -1.72 -1.52 5.51; H4 -1.57 -2.40 3.90; C5 -2.16 -0.33 3.73; H6 -2.49 -0.44 2.69; C7 -2.04 0.95 4.28; H8 -2.11 1.12 5.35; H9 -2.34 1.81 3.66; C10 0.25 0.12 1.77; H11 -0.50 -1.10 2.09; H12 1.32 -0.38 1.78; C13 0.36 1.54 2.20; H14 -0.54 2.07 2.54; C15 1.55 2.35 1.93; H16 2.53 1.82 2.08; H17 1.56 3.34 2.40; C18 2.16 -0.49 4.00; H19 2.57 -0.49 2.98; C20 1.41 -1.63 4.36; H21 1.27 -2.39 3.58; C22 1.28 -2.15 5.77; H23 2.21 -2.69 6.05; H24 0.47 -2.89 5.79; C25 0.98 -1.02 6.78; H26 0.43 -1.44 7.64; H27 1.91 -0.61 7.19; C28 0.15 0.09 6.16; H29 -0.86 0.16 6.57; C30 0.67 1.28 5.60; H31 0.04 2.17 5.63; C32 2.15 1.58 5.48; H33 2.55 1.93 6.45; H34 2.28 2.42 4.78; C35 2.96 0.38 4.96; H36 3.86 0.74 4.43; H37 3.33 -0.24 5.79; O38 -0.95 -2.05 1.41; Ru(s) -1.01 -0.36 0.09; Ru(s) 1.71 -0.39 -0.02; Ru(s) 0.33 1.99 0.07; Ru(s) 3.07 1.97 0.03; Ru(s) 0.39 -2.80 0.04; Ru(s) -2.41 -2.74 0.06"}}, "notes": ["Ru(CH2CHCH2)2(cod)* is taken as it lands from the gas, with no full bond from its Ru to the slab. A form with one may be much lower, and may be the one in which it lands on another face.", "Whatever has over nine atoms other than H is in a wider cell than the rest. Each energy is taken against its own cell's clean slab."], "run_times": ["a search for a fragment's poses with the learned potential PET-MAD (137 atoms): 1,658 s on 16 vCPUs (Intel Xeon).", "a search for a step's saddles with the learned potential PET-MAD (138 atoms): 2,593 s on 16 vCPUs (AMD EPYC).", "rev-vdW-DF2 search for a saddle and its ends in our DFT code, with the learned potential PET-MAD choosing the steps (138 atoms): 5,540 s on 16 vCPUs (Intel Xeon).", "rev-vdW-DF2 relaxation of a slab in our DFT code (100 atoms): 82 s on 16 vCPUs (AMD EPYC).", "rev-vdW-DF2 single point on a slab in our DFT code, with a search for lower electronic states, 3 runs (100 to 138 atoms): 43 to 1,713 s each on 16 vCPUs (AMD EPYC, Intel Xeon).", "r²SCAN+rVV10 single point on a slab in our DFT code, with a search for lower electronic states, 2 runs (100 to 138 atoms): 330 to 1,479 s each on 16 vCPUs (AMD EPYC, Intel Xeon).", "optB88-vdW single point on a slab in our DFT code, with a search for lower electronic states, 2 runs (100 to 138 atoms): 94 to 534 s each on 16 vCPUs (AMD EPYC, Intel Xeon).", "RPBE single point on a slab in our DFT code, with a search for lower electronic states, 2 runs (100 to 138 atoms): 73 to 135 s each on 16 vCPUs (AMD EPYC).", "searches for saddles and their ends with a learned potential, and not DFT (138 atoms): 19 s on one shared H100.", "rev-vdW-DF2 force constants of an adsorbate by finite differences in our DFT code, 7 runs (138 atoms): 1,324 to 4,719 s each on 16 vCPUs (AMD EPYC, Intel Xeon)."]}